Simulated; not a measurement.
{"formula": "Sr2ZnSnO5", "space_group": "Cmc2_1", "property": "lattice thermal conductivity", "of": {"temperature_K": 600}, "method": {"name": "the phonons' Boltzmann equation by relaxation times, with three-phonon and isotope scattering, and wave-like tunnelling between branches, on forces from r²SCAN", "program": "The DFT code and phono3py 4.13, with our own scripts for the force constants", "known_error": "In our tests near 300 K, some in PBEsol, crystals that were too anharmonic for this method or had imaginary modes came out at 0.3 to 4 times the measured value."}, "notes": ["The crystal is taken as perfectly ordered, and any mixing of its elements on one kind of site, as in a solid solution, would usually lower the conductivity, and greatly if their masses differ widely.", "An element's sites are numbered in the order in which the structure lists them.", "Wavevectors q are in the reciprocal axes of the conventional cell. After ≡ comes the shortest equivalent one.", "The values leave out spin–orbit coupling.", "The remaining notes are on the crystal's structure and ground state.", "The gap of an oxide of Zn, Cd, In or tetravalent Sn in r²SCAN is often half the real one."], "caution": "Some of these results are doubtful; see the notes after them.", "values": {"conductivity_W_per_m_K": null}, "structure": {"cell": {"a": 3.305, "b": 14.142, "c": 10.568}, "sites": [["Sr", "4a", 0, 0.1007, 0], ["Sr", "4a", 0, 0.1309, 0.3769], ["Zn", "4a", 0, 0.4608, 0.2296], ["Sn", "4a", 0, 0.2143, 0.6637], ["O", "4a", 0, 0.067, 0.6385], ["O", "4a", 0, 0.28, 0.033], ["O", "4a", 0, 0.3055, 0.2901], ["O", "4a", 0, 0.357, 0.6814], ["O", "4a", 0, 0.4971, 0.8982]], "relaxed_in": "r²SCAN", "starting_structure": "a calculated one from the Alexandria database"}, "ground_state": {"method": "r²SCAN", "program": "dft", "energy_above_hull_meV_per_atom": 67, "magnetic_order": "none"}, "notes_on_the_results": {"notes": ["The conductivity isn't settled, since the fitted force constants give imaginary phonons, among them one of 9i cm⁻¹ at the zone-boundary point q = (1, 0, 0) ≡ (0, 1, 0) (in the Brillouin zone of Cmc2_1), with 47% of its kinetic energy on Zn, 35% on Sr (34% on Sr1) and 12% on Sn, which may be the fit's error or a real instability.", "With the imaginary modes simply left out, phono3py gives 1.5 W/(m K) at 600 K, as a mean over directions, with principal values from 1.1 to 2.1. That is by relaxation times and tunnelling, and without four-phonon scattering. It may be far off, and counts as no value. In our test in DFT, five real crystals with modes of up to 110i cm⁻¹ came out at 0.3 to 1.9 times their measured conductivities.", "Its harmonic spectrum, by frozen waves, leaves it unsettled whether any mode is imaginary. The lowest came out at 6i cm⁻¹ at the zone-boundary point q = (1, 0, 0) ≡ (0, 1, 0)."]}, "run_times": {"this_property": ["Drawing of randomly displaced supercells: 1 s on 4 vCPUs (Intel Xeon).", "r²SCAN single point, 18 runs: from 13 s (54 atoms, 4 k-points) to 23 s (90 atoms, 2 k-points) on 4 vCPUs (AMD EPYC), summing to 5.8 min.", "r²SCAN single point, 64 runs: from 8 s (72 atoms, 4 k-points) to 29 s (90 atoms, 2×2×2 k-mesh) on 16 vCPUs (AMD EPYC), summing to 14 min.", "r²SCAN DFPT permittivity and Born charges with their ground state (18 atoms, 80 k-points, further k-points of its own for the field's response): 30 s on 16 vCPUs (AMD EPYC).", "phono3py, harmonic phonons, after a fit of force constants to given forces (18 atoms, 390 q-points): 2.0 min on 16 vCPUs (AMD EPYC).", "phono3py, phonon Boltzmann transport by relaxation times with three-phonon scattering, after a fit of force constants to given forces (18 atoms, 390 q-points): 3.7 min on 16 vCPUs (AMD EPYC).", "Together these used 5.8 vCPU-hours."]}}